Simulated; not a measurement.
{"formula": "Au3Ge", "space_group": "Pmm2", "property": "optical response and colour of a metal", "method": {"name": "r²SCAN", "program": "dft", "known_error": "In our tests on 21 metals, its reflectance near 633 nm missed the measured one by 4 percentage points in the median, but by 19 to 28 in copper, TiN and AuAl₂, and in an earlier test by 38 in VN."}, "notes": ["The spectrum is that of independent particles, without local fields or spin–orbit coupling. The free electrons' damping isn't calculated, but taken as 0.1 eV. The transitions between bands are smeared by 0.1 eV, and their lifetimes, which would smooth peaks and dips, are left out.", "A reflectance is a flat surface's at normal incidence, and the colour is that of its mirror reflection in daylight. They and ε are means over polarisations. The film is free-standing and has that mean ε, and the sunlight is AM1.5G. The sphere is far smaller than the wavelength, and a value for a range is a mean over photon energy.", "r²SCAN puts the filled d bands of Au too high, so any transitions from them begin too low, in a true metal by some tenths of an eV.", "The lowest plasmon is taken as the first energy at which ε₁ rises through zero with an ε₂ under 2, or under 5 if that zero is sharp. The strongest peak of energy loss can lie far higher. Over 8 eV ε₁ often grazes zero, so the plasmon can be many eV wide, and another zero could have counted. Its energy hasn't been tested against measurement."], "caution": "The crystal's structure or ground state is in some doubt; see the notes after the results.", "values": {"unscreened_plasma_energy_of_free_electrons_eV": 6.81, "least_unscreened_plasma_energy_over_polarisations_eV": 6.56, "polarisation_of_plasmon_and_onset": "none, as they are those of the mean ε", "lowest_plasmon_eV": 11.79, "interband_onset_eV": null, "reflectance_percent": {"450 nm": 60, "550 nm": 69, "633 nm": 72, "650 nm": 72}, "permittivity_at_633_nm": {"ε1": -16, "ε2": 20}, "interband_ε2": {"0.5 eV": 56, "0.75 eV": 65, "1 eV": 51, "1.25 eV": 38, "1.5 eV": 28, "2 eV": 19, "3 eV": 11, "5 eV": 6.0}, "plasmonic_quality_−ε1/ε2_at_633_nm": 0.78, "colour_CIELAB": {"L*": 86, "a*": 0, "b*": 8, "C*": 8}, "sunlight_absorbed_by_an_opaque_piece_percent": 27, "daylight_through_a_10_nm_film_percent": 24, "width_of_hyperbolic_range_eV": 0.0, "absorption_of_a_small_sphere_in_water_um2_per_um3": {"400 to 700 nm": 16, "700 to 1350 nm": 2.8}, "mean_interband_ε2_from_800_to_2500_nm": 48}, "structure": {"cell": {"a": 2.946, "b": 4.765, "c": 5.055}, "sites": [["Au", "1a", 0, 0, 0], ["Au", "1b", 0, 0.5, 0.3289], ["Au", "1c", 0.5, 0, 0.5039], ["Ge", "1d", 0.5, 0.5, 0.8281]], "relaxed_in": "r²SCAN", "starting_structure": "a calculated one from the Alexandria database"}, "ground_state": {"method": "r²SCAN", "program": "dft", "energy_above_hull_meV_per_atom": 149, "magnetic_order": "none"}, "notes_on_the_results": {"notes": ["The free electrons' plasma energy is 6.81 eV (6.9 along a, 6.9 along b and 6.6 along c). With the transitions between bands, the lowest plasmon lies at 11.79 eV, where the mean ε₁ rises through zero and ε₂, with the free electrons' part, is 1.7.", "Up to 8 eV, the mean ε₂ of the transitions between bands has a local peak of 66 at 0.7 eV. It is already over 1 at 0.3 eV, the lowest energy that is looked at, so no onset is given. A clear window, in which it stays under 1 just above the plasmon, is looked for only where the plasmon lies under 5 eV.", "At 633 nm, depending on the polarisation, it reflects 76% along a, 69% along b and 71% along c, a contrast of 7 points.", "The absorption of a small sphere of it in water has no strong, clear peak between 0.5 and 5 eV, but rises to 83 μm² per μm³ by 5 eV. The sphere's plasmon needs ε₁ near −3.5 and a small ε₂.", "The remaining notes are on the crystal's structure and ground state.", "Another structure of this formula, one built by analogy in space group Pmmn, lies 21 meV per atom below the crystal."]}, "run_times": {"this_property": ["r²SCAN single point with independent-particle optics (4 atoms, 840 k-points, 420-point k-mesh for the optics, 59 bands, k·p interpolation between the k-points): 60 s on 4 vCPUs (Intel Xeon)."]}}